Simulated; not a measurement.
{"formula": "KSi2P3", "space_group": "C2/c", "property": "the gap in a hybrid made for molecules, with unscreened exchange at long range", "method": {"name": "a long-range corrected hybrid, starting from the crystal as relaxed in r²SCAN", "program": "dft", "settings": {"hybrid": "LC-wPBE"}, "run_in": "LC-ωPBE", "as_run": ["The DFT code calculated the crystal as relaxed in r²SCAN, with no atom moved, in LC-ωPBE, which has no exact exchange at short range and 100% at long range, on PBE."], "in_general": "CAM-B3LYP (Yanai et al., 2004) and LC-ωPBE (Vydrov and Scuseria, 2006) lack a crystal's screening. Spin–orbit coupling and zero-point motion are left out. Allowing for those, in our tests CAM-B3LYP's gaps were 1 to 3 eV too wide in semiconductors and main-group oxides, and LC-ωPBE's 4 to 5, reaching 5 and 7 with partly filled d shells. CAM-B3LYP was within about 1 eV in alkali halides and alkaline-earth fluorides. The DFT code gives the levels and the moments. Our own scripts find the band edges, taking levels between the k-mesh's points from a like hybrid of shorter range."}, "notes": ["The DFT code calculated the crystal as relaxed in r²SCAN, with no atom moved, in LC-ωPBE, which has no exact exchange at short range and 100% at long range, on PBE."], "structure": {"cell": {"a": 10.17, "b": 10.169, "c": 21.15, "beta": 96.91}, "sites": [["K", "8f", 0.0791, 0.1877, 0.0678], ["K", "8f", 0.1703, 0.4371, 0.432], ["Si", "4e", 0, 0.0605, 0.25], ["Si", "4e", 0, 0.5643, 0.25], ["Si", "8f", 0.0311, 0.1876, 0.874], ["Si", "8f", 0.2191, 0.4376, 0.6265], ["Si", "8f", 0.2481, 0.1876, 0.75], ["P", "8f", 0.0786, 0.3129, 0.5637], ["P", "8f", 0.1019, 0.4306, 0.185], ["P", "8f", 0.1155, 0.0554, 0.6838], ["P", "8f", 0.1345, 0.1942, 0.3151], ["P", "8f", 0.1487, 0.3197, 0.8162], ["P", "8f", 0.1719, 0.0624, 0.9364]], "relaxed_in": "r²SCAN", "starting_structure": "a measured one from the Crystallography Open Database"}, "values": {"band_gap_by_LC-ωPBE_in_eV": 6.24}, "notes_on_the_results": {"notes": ["Band gap (LC-ωPBE): 6.24 eV, indirect, from a point near k = (0.33, 0.33, 0) to Γ. At their nearest, the two edges' k-points lie 0.29 Å⁻¹ apart. The least direct gap is 6.31 eV, at Γ. r²SCAN's own gap is 1.23 eV, and its least direct gap is 1.33 eV. Here k is in the reciprocal axes of the conventional cell."]}, "run_times": {"this_calculation": ["LC-ωPBE single point (48 atoms, 9 k-points): 3.5 min on 32 vCPUs (AMD EPYC).", "The DFT code, double-range-separated hybrid single point with band energies (48 atoms, 9 k-points, bands at 6 k-points): 5.5 min on 32 vCPUs (AMD EPYC).", "Together these used 4.8 vCPU-hours."]}}